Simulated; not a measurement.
{"subject": "A step of wet etching: the Al–As bond of AlCl₂(H₂O)–AsH₂, attacked in water by HCl, with 3 further water molecules", "context": "The cluster is a free molecule that stands for one site of AlAs, with no lattice to hold it. A metal starts with at most four neighbours here, fewer than it has in many solids, and so may react far more easily than its film. Its levels include its uptake of water, which is taken to be fast, so they aren't like for like with a nonmetal's. It can take up only the case's own few waters, which it shares with any second metal, so it may still have too few. The etchant is met in hydrochloric acid and the SC-2 clean. Clusters and etchants are crossed systematically, so this needn't be a workable etch, and one step's rate isn't a film's etch rate.", "cluster_smiles": "[OH2]->[Al:1]([Cl])([Cl])[AsH2:2]", "etchant_smiles": "[ClH:3]", "numbered_atoms": "1 is the centre, 2 leaves it, and 3 or an atom like it attacks. Protons on N, O, S and halogens are free to move, so the names are of the starting forms.", "total_charge": 0, "method": {"search": "A learned potential (OrbMol-v2), with a correction for the solvent that we fitted to DFT, searched at random for the complexes, intermediates and saddles, with protons passing directly or by way of the other molecules. It kept only paths on which the named etchant breaks the named bond, though a water may bind the centre too, and which leave the cluster's other bonds whole. So an attack by another of the molecules, on another bond or on a capping group may be faster. Most of that search ran on a quicker network that we taught to copy the potential, which then refined the lowest. A second search tried more of the waters on each metal, and other ways of sharing them and their protons, at the minima and saddles of the likelier paths, and a third did so again at those that then seemed to decide the barrier. DFT converged those that seemed clearly lower, and ωB97M-V chose among them. B3LYP-D4 binds each of a metal's ligands about 10 kJ/mol more weakly than ωB97M-V. That, and its liking for H₃O⁺, were then allowed for in choosing those forms, the paths and the side wells. All structures are closed shells, so no path by way of radicals, or of the solid's own electrons and holes, was searched.", "structures_and_vibrations": "B3LYP-D4 in PySCF, in a C-PCM continuum of water with SMD's radii (but at least 2 Å for metals), then converged the lowest candidates, followed each saddle downhill to both its ends by relaxations in short steps, and gave the vibrations, by differences of its forces. Its basis is def2-SVP on H to F, and def2-TZVP on heavier atoms without the main groups' f functions, with diffuse functions on N, chalcogens and halogens. Every structure, vibration and energy here is from DFT or beyond. ", "energies": "Final energies are single points by PySCF, in the def2-TZVPD basis with density fitting, in SMD's continuum of water at 25 °C, with SMD18's radii for Br and I and at least 2 Å for each metal. Elements past Kr have def2's scalar-relativistic core potentials, and there is no other relativity, no spin–orbit coupling and no counterpoise correction. The second continuum is C-PCM, with 1.2 times the van der Waals radii (1.32 Å for H, and at least 2.4 Å for metals) and no surface tensions. The values in a vacuum are on the same structures. There most ions with two or more negative charges don't bind their last electrons, which only the basis holds in. CCSD(T) is a composite estimate of its basis limit in a vacuum, with ωB97M-V's solvation energy added: Hartree–Fock in quadruple zeta, MP2's correlation extrapolated from triple and quadruple zeta (both by PySCF), and Psi4's DLPNO-CCSD(T) less its local MP2 in triple zeta, with its normal cut-offs, but for a tight one on pairs and looser ones on triples. The bases are jun-cc-pV(n+d)Z for H, B to F and Al to Cl, cc-pwCVnZ for the d block, and aug-cc-pwCVnZ less its highest diffuse shell for the heavier p block, with core potentials from Cu on. The d block's outer cores and the heavier p block's d shells are correlated, and other cores are frozen. On 14 small reactions of ours, the local approximation was 0.014 eV (0.6% of their mean size) from canonical CCSD(T) on average, and at most 0.04 eV (3%), and bound every complex a little too weakly.", "charges_and_bond_orders": "Charges, Wiberg's bond orders (both in intrinsic atomic orbitals) and frontier levels are ωB97M-V's in SMD. Atoms are numbered by their lines in that point's own structure, and angles are in degrees.", "free_energies": "A free energy adds to each method's energy the zero-point and thermal terms of a rigid rotor and harmonic oscillator, with Grimme's free-rotor entropy for soft modes, at 1 mol/L. Each state is the lowest arrangement that was found for it, with no symmetry number or entropy of conformers, so values are for one bond. Changes of conformer and of hydrogen bonds, the moves of protons away from an intermediate's centre or within the reactants' and products' complexes, and a metal's uptake of water are all taken to be fast.", "barriers_and_rates": "The barrier is the largest rise in free energy along the path, from the separate reactants, their complex, or any intermediate that is reached before that rise's top. B3LYP-D4, with estimated thermal terms, judges which minima off the path are so reached. But where such a minimum seemed deep enough to raise the barrier, and its way in lay within about 30 kJ/mol of that top, ωB97M-V at 25 °C settles it for all methods. Every method's barrier is along the path that is lowest by ωB97M-V, which needn't be its own lowest. Rates are Eyring's, with no tunnelling or recrossing. The continuum is that of pure water at 25 °C at every temperature, which is a rough stand-in for a hot or concentrated bath, and its own entropy is counted in the energy. Bringing molecules together costs a gas's entropy here, so a barrier from the separate reactants probably grows too fast with temperature, by roughly 15 kJ/mol in 100 K, and these rates give no reliable activation energy."}, "known_errors": "These calculations missed their check against measurements, in every method. On 31 measured rates of molecules in water, ωB97M-V's barriers are 13 kJ/mol (17%) off on average, which is over a hundredfold in rate. It orders 49 of 53 clearly different pairs of molecules' rates rightly, but its differences are about as far off as the measured ones are large. Against 19 etch rates of Si, Ge and their compounds, each taken as one site's barrier, it's 27 kJ/mol (30%) off, and orders only 16 of 21 clear pairs rightly, so it doesn't predict selectivities. Its 22 activation energies are 30 kJ/mol (51%) too low on average. No molecule tested an oxidation, fluoride's attack on Si, or any bond of Si or Ge but Si–O, and nothing tested HfO₂, ZrO₂, a low-k film or any III–V compound but AlN. For metals, ωB97M-V's barriers are 15 kJ/mol (29%) too low on average for eight exchanges on dissolved Al and Ga. Against nine etch rates of metals' oxides they are 44 (54%) too low, and order only 8 of 14 clear pairs rightly. In our own tests, three new searches in place of the one, with an earlier and less thorough way of following them up, moved 102 barriers by 4 kJ/mol (6%) on average, 13 of them by over 10, and by at most 26. Converging and vibrating the structures again in a triple-zeta basis on every atom moved 21 smaller cases' barriers by 1.2 kJ/mol (1.4%) on average, and by at most 4. The forces leave out the grid's response. Adding it, on a finer grid, moved 34 structures' free energies by 0.3 kJ/mol on average (0.4% of a typical barrier), and by at most 3.", "separate_reactants": {"about": "The zero of every level is the cluster alone at 1 mol/L, and the etchant together with its waters at 1 mol/L, each in the continuum. That leaves out the coming together of Cl⁻ and H₃O⁺ from a dilute bath, whose free energy is +22 kJ/mol by ωB97M-V at 1 mol/L, from three waters round each. Its metal has taken up no more water there, so the other levels include any that it then binds.", "cluster": {"centre": "Al2", "centre's_charge": 0.99, "centre's_neighbours": [{"atoms": "Al2–As5", "group": "AsH₂, which leaves", "length_ang": 2.432, "bond_order": 0.9, "charge": -0.24}, {"atoms": "Al2–O1", "group": "OH₂", "length_ang": 1.892, "bond_order": 0.38, "charge": -0.7, "hydrogen_bonds_accepted": 0, "angle_from_the_leaving_atom": 106}, {"atoms": "Al2–Cl3", "group": "Cl", "length_ang": 2.174, "bond_order": 0.79, "charge": -0.47, "hydrogen_bonds_accepted": 0, "angle_from_the_leaving_atom": 114}, {"atoms": "Al2–Cl4", "group": "Cl", "length_ang": 2.169, "bond_order": 0.79, "charge": -0.47, "hydrogen_bonds_accepted": 0, "angle_from_the_leaving_atom": 120}], "highest_filled_eV": -8.731, "lowest_empty_eV": 0.503}, "etchant_with_its_waters": {"molecules": "Cl⁻ + H₃O⁺ + 2 H₂O", "highest_filled_eV": -9.665}}, "mechanism": "binding first: the metal takes a new group, beside its waters or in place of one, and the bond breaks afterwards", "lowest_path_found": [{"point": "the reactants' complex", "molecules": "AlAsH₄OCl₂ + Cl⁻ + H₃O⁺ + 2 H₂O", "free_energy_at_25_C_kJ_per_mol": {"ωB97M-V": 3.5, "PBE0-D3(BJ)": -3.7, "r²SCAN-D4": 0.5, "LC-ωPBE-D3(BJ)": 0.2, "ωB97M-V in C-PCM": 2.3}, "energy_without_thermal_terms_by_ωB97M-V_kJ_per_mol": -53.8, "centre": "Al2", "centre's_charge": 0.99, "centre's_neighbours": [{"atoms": "Al2–As5", "group": "AsH₂, which leaves", "length_ang": 2.439, "bond_order": 0.85, "charge": -0.24}, {"atoms": "Al2–O1", "group": "OH₂", "length_ang": 1.854, "bond_order": 0.41, "charge": -0.74, "hydrogen_bonds_accepted": 0, "angle_from_the_leaving_atom": 108}, {"atoms": "Al2–Cl3", "group": "Cl", "length_ang": 2.172, "bond_order": 0.79, "charge": -0.47, "hydrogen_bonds_accepted": 0, "angle_from_the_leaving_atom": 113}, {"atoms": "Al2–Cl4", "group": "Cl", "length_ang": 2.172, "bond_order": 0.79, "charge": -0.47, "hydrogen_bonds_accepted": 0, "angle_from_the_leaving_atom": 117}]}, {"point": "saddle 1", "what": "Between the two ends of its descents, H19 moves from O9 to As5.", "unstable_mode_per_cm": "1072i", "that_mode_mostly_changes": ["O9–H19", "As5–H19"], "free_energy_at_25_C_kJ_per_mol": {"ωB97M-V": 25.4, "PBE0-D3(BJ)": 10.5, "r²SCAN-D4": 10.1, "LC-ωPBE-D3(BJ)": 12.7, "ωB97M-V in C-PCM": 29.6}, "energy_without_thermal_terms_by_ωB97M-V_kJ_per_mol": -20.9, "centre": "Al2", "centre's_charge": 1.05, "centre's_neighbours": [{"atoms": "Al2–As5", "group": "AsH₃, which leaves", "length_ang": 2.449, "bond_order": 0.75, "charge": 0.0}, {"atoms": "Al2–O1", "group": "OH₂", "length_ang": 1.819, "bond_order": 0.44, "charge": -0.77, "hydrogen_bonds_accepted": 0, "angle_from_the_leaving_atom": 106}, {"atoms": "Al2–Cl3", "group": "Cl", "length_ang": 2.159, "bond_order": 0.81, "charge": -0.46, "hydrogen_bonds_accepted": 0, "angle_from_the_leaving_atom": 113}, {"atoms": "Al2–Cl4", "group": "Cl", "length_ang": 2.158, "bond_order": 0.81, "charge": -0.46, "hydrogen_bonds_accepted": 0, "angle_from_the_leaving_atom": 112}], "other_changing_bonds": [{"atoms": "As5–H19", "length_ang": 1.756, "bond_order": 0.55}, {"atoms": "O9–H19", "length_ang": 1.267, "bond_order": 0.37}]}, {"point": "intermediate 1", "what": "an intermediate with the bond whole, and no new group other than water on the metal", "molecules": "AlAsH₉O₃Cl₂⁺ + Cl⁻ + H₂O", "free_energy_at_25_C_kJ_per_mol": {"ωB97M-V": -83.8, "PBE0-D3(BJ)": -69.2, "r²SCAN-D4": -77.1, "LC-ωPBE-D3(BJ)": -87.8, "ωB97M-V in C-PCM": -88.9}, "energy_without_thermal_terms_by_ωB97M-V_kJ_per_mol": -141.2, "centre": "Al2", "centre's_charge": 1.09, "centre's_neighbours": [{"atoms": "Al2–As5", "group": "AsH₃, which leaves", "length_ang": 2.679, "bond_order": 0.47, "charge": 0.29}, {"atoms": "Al2–O1", "group": "OH₂", "length_ang": 1.947, "bond_order": 0.34, "charge": -0.71, "hydrogen_bonds_accepted": 0, "angle_from_the_leaving_atom": 87}, {"atoms": "Al2–Cl3", "group": "Cl", "length_ang": 2.264, "bond_order": 0.66, "charge": -0.54, "hydrogen_bonds_accepted": 0, "angle_from_the_leaving_atom": 90}, {"atoms": "Al2–Cl4", "group": "Cl", "length_ang": 2.269, "bond_order": 0.65, "charge": -0.54, "hydrogen_bonds_accepted": 0, "angle_from_the_leaving_atom": 88}, {"atoms": "Al2–O8", "group": "OH₂", "length_ang": 1.912, "bond_order": 0.37, "charge": -0.72, "hydrogen_bonds_accepted": 0, "angle_from_the_leaving_atom": 175}, {"atoms": "Al2–O9", "group": "OH₂", "length_ang": 1.968, "bond_order": 0.34, "charge": -0.71, "hydrogen_bonds_accepted": 0, "angle_from_the_leaving_atom": 87}]}, {"point": "saddle 2", "what": "Between the two ends of its descents, Al2–Cl6 forms.", "unstable_mode_per_cm": "71i", "that_mode_mostly_changes": ["Al2–Cl6"], "free_energy_at_25_C_kJ_per_mol": {"ωB97M-V": -36.3, "PBE0-D3(BJ)": -23.0, "r²SCAN-D4": -27.5, "LC-ωPBE-D3(BJ)": -40.4, "ωB97M-V in C-PCM": -43.3}, "energy_without_thermal_terms_by_ωB97M-V_kJ_per_mol": -95.0, "centre": "Al2", "centre's_charge": 1.02, "centre's_neighbours": [{"atoms": "Al2–As5", "group": "AsH₃, which leaves", "length_ang": 2.623, "bond_order": 0.52, "charge": 0.31}, {"atoms": "Al2–O1", "group": "OH₂", "length_ang": 1.932, "bond_order": 0.36, "charge": -0.72, "hydrogen_bonds_accepted": 0, "angle_from_the_leaving_atom": 85}, {"atoms": "Al2–Cl3", "group": "Cl", "length_ang": 2.218, "bond_order": 0.71, "charge": -0.5, "hydrogen_bonds_accepted": 0, "angle_from_the_leaving_atom": 88}, {"atoms": "Al2–Cl4", "group": "Cl", "length_ang": 2.199, "bond_order": 0.73, "charge": -0.5, "hydrogen_bonds_accepted": 0, "angle_from_the_leaving_atom": 96}, {"atoms": "Al2–Cl6", "group": "Cl", "length_ang": 3.113, "bond_order": 0.19, "charge": -0.72, "hydrogen_bonds_accepted": 2, "angle_from_the_leaving_atom": 78}, {"atoms": "Al2–O7", "group": "OH₂", "length_ang": 1.901, "bond_order": 0.39, "charge": -0.73, "hydrogen_bonds_accepted": 0, "angle_from_the_leaving_atom": 164}]}, {"point": "intermediate 2", "what": "an intermediate with the bond whole, and a new group other than water on the metal", "molecules": "AlAsH₇O₂Cl₃ + 2 H₂O", "free_energy_at_25_C_kJ_per_mol": {"ωB97M-V": -68.2, "PBE0-D3(BJ)": -50.4, "r²SCAN-D4": -54.8, "LC-ωPBE-D3(BJ)": -71.9, "ωB97M-V in C-PCM": -82.8}, "energy_without_thermal_terms_by_ωB97M-V_kJ_per_mol": -121.0, "centre": "Al2", "centre's_charge": 0.97, "centre's_neighbours": [{"atoms": "Al2–As5", "group": "AsH₃, which leaves", "length_ang": 2.7, "bond_order": 0.45, "charge": 0.29}, {"atoms": "Al2–O1", "group": "OH₂", "length_ang": 1.923, "bond_order": 0.36, "charge": -0.72, "hydrogen_bonds_accepted": 0, "angle_from_the_leaving_atom": 179}, {"atoms": "Al2–Cl3", "group": "Cl", "length_ang": 2.311, "bond_order": 0.59, "charge": -0.57, "hydrogen_bonds_accepted": 0, "angle_from_the_leaving_atom": 87}, {"atoms": "Al2–Cl4", "group": "Cl", "length_ang": 2.322, "bond_order": 0.59, "charge": -0.58, "hydrogen_bonds_accepted": 0, "angle_from_the_leaving_atom": 86}, {"atoms": "Al2–Cl6", "group": "Cl", "length_ang": 2.279, "bond_order": 0.64, "charge": -0.54, "hydrogen_bonds_accepted": 0, "angle_from_the_leaving_atom": 89}, {"atoms": "Al2–O7", "group": "OH₂", "length_ang": 1.944, "bond_order": 0.34, "charge": -0.71, "hydrogen_bonds_accepted": 0, "angle_from_the_leaving_atom": 89}]}, {"point": "saddle 3", "what": "Between the two ends of its descents, Al2–As5 breaks.", "unstable_mode_per_cm": "24i", "that_mode_mostly_changes": ["Al2–As5"], "free_energy_at_25_C_kJ_per_mol": {"ωB97M-V": -60.3, "PBE0-D3(BJ)": -38.6, "r²SCAN-D4": -47.1, "LC-ωPBE-D3(BJ)": -55.2, "ωB97M-V in C-PCM": -75.3}, "energy_without_thermal_terms_by_ωB97M-V_kJ_per_mol": -109.5, "centre": "Al2", "centre's_charge": 1.07, "centre's_neighbours": [{"atoms": "Al2–As5", "group": "AsH₃, which leaves", "length_ang": 3.592, "bond_order": 0.11, "charge": 0.14}, {"atoms": "Al2–O1", "group": "OH₂", "length_ang": 1.917, "bond_order": 0.37, "charge": -0.73, "hydrogen_bonds_accepted": 0, "angle_from_the_leaving_atom": 74}, {"atoms": "Al2–Cl3", "group": "Cl", "length_ang": 2.234, "bond_order": 0.71, "charge": -0.52, "hydrogen_bonds_accepted": 0, "angle_from_the_leaving_atom": 83}, {"atoms": "Al2–Cl4", "group": "Cl", "length_ang": 2.259, "bond_order": 0.66, "charge": -0.55, "hydrogen_bonds_accepted": 0, "angle_from_the_leaving_atom": 90}, {"atoms": "Al2–Cl6", "group": "Cl", "length_ang": 2.292, "bond_order": 0.63, "charge": -0.55, "hydrogen_bonds_accepted": 0, "angle_from_the_leaving_atom": 78}, {"atoms": "Al2–O7", "group": "OH₂", "length_ang": 1.878, "bond_order": 0.39, "charge": -0.72, "hydrogen_bonds_accepted": 0, "angle_from_the_leaving_atom": 172}]}, {"point": "the products' complex", "molecules": "AlH₂OCl₃ + AsH₃ + 3 H₂O", "free_energy_at_25_C_kJ_per_mol": {"ωB97M-V": -87.6, "PBE0-D3(BJ)": -78.4, "r²SCAN-D4": -82.8, "LC-ωPBE-D3(BJ)": -87.9, "ωB97M-V in C-PCM": -95.3}, "energy_without_thermal_terms_by_ωB97M-V_kJ_per_mol": -125.6, "centre": "Al2", "centre's_charge": 1.1, "centre's_neighbours": [{"atoms": "Al2–As5", "group": "AsH₃, which leaves", "length_ang": 4.545, "bond_order": 0, "charge": 0.11}, {"atoms": "Al2–O1", "group": "OH₂", "length_ang": 1.8, "bond_order": 0.45, "charge": -0.78, "hydrogen_bonds_accepted": 0}, {"atoms": "Al2–Cl3", "group": "Cl", "length_ang": 2.152, "bond_order": 0.79, "charge": -0.47, "hydrogen_bonds_accepted": 0}, {"atoms": "Al2–Cl4", "group": "Cl", "length_ang": 2.154, "bond_order": 0.79, "charge": -0.47, "hydrogen_bonds_accepted": 0}, {"atoms": "Al2–Cl6", "group": "Cl", "length_ang": 2.154, "bond_order": 0.8, "charge": -0.47, "hydrogen_bonds_accepted": 0}]}], "barrier": {"at_25_C_kJ_per_mol": {"ωB97M-V": 47.5, "PBE0-D3(BJ)": 46.2, "r²SCAN-D4": 49.6, "LC-ωPBE-D3(BJ)": 47.4, "ωB97M-V in C-PCM": 45.6}, "range_over_the_methods_kJ_per_mol": 4.0, "that_range_as_percent_of_ωB97M-V's_barrier": 8, "by_ωB97M-V_it_runs": "from intermediate 1 to saddle 2", "its_parts_by_ωB97M-V_kJ_per_mol": {"energy_in_a_vacuum": 45.8, "the_continuum": 0.5, "zero_point_energy": 0.3, "thermal_enthalpy": -1.2, "minus_T_times_entropy": 2.1}, "the_same_rise_by_the_structures'_B3LYP-D4_kJ_per_mol": 44.2}, "rates": [{"celsius": 25, "barrier_by_ωB97M-V_kJ_per_mol": 47.5, "log10_of_the_rate_per_second_with_1_mol_per_L_of_etchant_with_its_parts_together": {"ωB97M-V": 4.5, "PBE0-D3(BJ)": 4.7, "r²SCAN-D4": 4.1, "LC-ωPBE-D3(BJ)": 4.5, "ωB97M-V in C-PCM": 4.8}}, {"celsius": 80, "barrier_by_ωB97M-V_kJ_per_mol": 48.0, "log10_of_the_rate_per_second_with_1_mol_per_L_of_etchant_with_its_parts_together": {"ωB97M-V": 5.8, "PBE0-D3(BJ)": 6.0, "r²SCAN-D4": 5.5, "LC-ωPBE-D3(BJ)": 5.8, "ωB97M-V in C-PCM": 6.0}}], "another_path": {"mechanism": "direct: no adduct of the new group was found to lie on the path", "points": ["the reactants' complex", "saddle 1", "intermediate 1", {"point": "saddle 4", "what": "Between the two ends of its descents, Al2–Cl6 forms and Al2–As5 breaks.", "unstable_mode_per_cm": "52i", "that_mode_mostly_changes": ["Al2–Cl6"], "free_energy_at_25_C_kJ_per_mol": {"ωB97M-V": -28.9, "PBE0-D3(BJ)": -17.1, "r²SCAN-D4": -23.1, "LC-ωPBE-D3(BJ)": -35.3, "ωB97M-V in C-PCM": -28.7}, "energy_without_thermal_terms_by_ωB97M-V_kJ_per_mol": -88.9, "centre": "Al2", "centre's_charge": 1.04, "centre's_neighbours": [{"atoms": "Al2–As5", "group": "AsH₃, which leaves", "length_ang": 2.637, "bond_order": 0.52, "charge": 0.3}, {"atoms": "Al2–O1", "group": "OH₂", "length_ang": 1.906, "bond_order": 0.38, "charge": -0.72, "hydrogen_bonds_accepted": 0, "angle_from_the_leaving_atom": 87}, {"atoms": "Al2–Cl3", "group": "Cl", "length_ang": 2.197, "bond_order": 0.73, "charge": -0.5, "hydrogen_bonds_accepted": 0, "angle_from_the_leaving_atom": 98}, {"atoms": "Al2–Cl4", "group": "Cl", "length_ang": 2.212, "bond_order": 0.72, "charge": -0.5, "hydrogen_bonds_accepted": 0, "angle_from_the_leaving_atom": 153}, {"atoms": "Al2–Cl6", "group": "Cl", "length_ang": 3.274, "bond_order": 0.15, "charge": -0.72, "hydrogen_bonds_accepted": 2, "angle_from_the_leaving_atom": 69}, {"atoms": "Al2–O7", "group": "OH₂", "length_ang": 1.907, "bond_order": 0.38, "charge": -0.72, "hydrogen_bonds_accepted": 0, "angle_from_the_leaving_atom": 86}]}, "the products' complex"], "barrier_at_25_C_kJ_per_mol": {"ωB97M-V": 54.8, "PBE0-D3(BJ)": 52.1, "r²SCAN-D4": 54.0, "LC-ωPBE-D3(BJ)": 52.4, "ωB97M-V in C-PCM": 60.2}}, "net_reaction": {"about": "That bond's reaction with the neutral reagent, between separate molecules in the continuum with no explicit water, each at 1 mol/L but for water, which is pure. Against eight measured equilibria, ωB97M-V's net reactions are 28 kJ/mol (109%) too favourable for the four in which HF replaces a borate's OH, and 6 (47%) off on average for the rest.", "smiles": "Cl + [OH2]->[Al]([Cl])([Cl])[AsH2] >> [AsH3] + [OH2]->[Al]([Cl])([Cl])[Cl]", "free_energy_at_25_C_kJ_per_mol": {"ωB97M-V": -107.4, "PBE0-D3(BJ)": -98.3, "r²SCAN-D4": -107.8, "LC-ωPBE-D3(BJ)": -102.1, "CCSD(T)": -107.0, "ωB97M-V in C-PCM": -104.6}, "energy_without_thermal_terms_by_ωB97M-V_kJ_per_mol": -105.9}, "other_saddles_or_held_points": {"about": "These are the structures' own B3LYP-D4 energies, with no thermal terms, above the reactants' complex. None is on the paths above.", "list": [{"between": ["the reactants' complex", "an intermediate with the bond whole, and a new group other than water on the metal"], "is_a_saddle": true, "energy_kJ_per_mol": 33.6, "changing_bonds_ang": ["Al–Cl 2.67"]}, {"between": ["intermediate 2", "an intermediate with the bond whole, and a new group other than water on the metal"], "is_a_saddle": true, "energy_kJ_per_mol": 34.5, "changing_bonds_ang": ["As–H 1.70", "O–H 1.34"]}]}, "starts_in_the_search": 10354, "doubts": ["Some of these results are doubtful; see the notes after them."], "series": ["AlCl₂(H₂O) bound to an element of group V, in which what changes is the group that leaves", "AlCl₂(H₂O)–AsH₂ with each etchant"], "structures_ang": {"the separate cluster": ["O 1.563 0.626 0.240", "Al -0.317 0.415 0.195", "Cl -1.082 2.288 -0.600", "Cl -0.775 0.290 2.311", "As -0.726 -1.506 -1.238", "H 2.083 0.505 -0.577", "H 2.002 1.318 0.768", "H -2.233 -1.429 -0.996", "H -0.516 -2.506 -0.104"], "the reactants' complex": ["O -1.333 -0.954 0.838", "Al -2.357 0.299 -0.066", "Cl -2.839 1.742 1.484", "Cl -4.135 -0.809 -0.638", "As -1.002 1.243 -1.862", "Cl 0.340 -2.865 -0.771", "O 2.335 1.134 -1.236", "O 2.169 -0.810 0.371", "O 0.631 -0.016 2.360", "H -0.851 -1.645 0.280", "H -0.653 -0.603 1.488", "H -2.003 2.310 -2.287", "H -1.439 0.249 -2.930", "H 0.790 -0.420 3.229", "H 1.416 1.309 -1.547", "H 2.840 0.916 -2.036", "H 1.590 -1.530 -0.055", "H 2.252 -0.020 -0.308", "H 0.594 0.943 2.514", "H 1.656 -0.473 1.171"], "saddle 1": ["O -0.709 0.359 1.686", "Al -0.123 -1.352 1.880", "Cl -1.788 -2.487 2.655", "Cl 1.516 -1.270 3.281", "As 0.599 -2.082 -0.343", "Cl -0.193 2.363 -1.914", "O 1.010 2.135 0.979", "O -2.357 0.834 -0.234", "O 1.588 -0.051 -2.349", "H -0.005 1.079 1.490", "H -1.427 0.511 0.970", "H 1.564 -3.222 -0.136", "H -0.561 -2.860 -0.912", "H 0.989 0.750 -2.238", "H 0.694 2.324 0.062", "H 0.954 2.982 1.450", "H -2.615 0.017 -0.690", "H -1.742 1.294 -0.857", "H 1.186 -0.932 -1.533", "H 1.423 -0.392 -3.247"], "intermediate 1": ["O 0.202 0.553 1.219", "Al -0.883 0.398 -0.390", "Cl -1.924 0.191 -2.390", "Cl -2.477 1.642 0.637", "As 0.244 2.684 -1.215", "Cl 2.713 -1.149 1.028", "O 0.123 -2.914 1.397", "O -1.533 -1.280 0.256", "O 0.686 -0.517 -1.149", "H -0.250 0.555 2.079", "H 1.052 0.040 1.320", "H 0.895 3.589 -0.197", "H -0.654 3.695 -1.882", "H 1.354 2.657 -2.239", "H -0.071 -3.022 2.342", "H 1.001 -2.466 1.364", "H -2.094 -1.794 -0.348", "H -0.894 -1.929 0.713", "H 1.458 -0.753 -0.562", "H 1.053 -0.179 -1.983"], "saddle 2": ["O 0.819 -1.068 -0.482", "Al -0.192 -0.294 0.970", "Cl -1.964 0.648 1.916", "Cl 1.175 -0.844 2.603", "As -1.523 -2.554 0.941", "Cl -1.675 -0.130 -1.762", "O 0.529 1.410 0.534", "O -1.028 2.814 -1.008", "O 2.802 0.707 -0.791", "H 0.227 -0.980 -1.272", "H 1.654 -0.569 -0.703", "H -1.642 -3.243 2.277", "H -2.975 -2.519 0.548", "H -1.762 3.266 -0.563", "H -0.059 2.048 0.011", "H 1.406 1.389 0.077", "H -1.418 1.989 -1.385", "H 3.651 0.595 -0.333", "H -1.046 -3.709 0.099", "H 3.021 1.043 -1.675"], "intermediate 2": ["O -1.674 1.159 0.121", "Al -1.092 -0.670 0.005", "Cl -0.025 -0.365 -2.022", "Cl -1.756 -1.159 2.176", "As -0.248 -3.233 -0.105", "Cl -3.071 -1.310 -0.924", "O 0.606 -0.191 0.821", "O 0.025 3.089 -0.223", "O 2.294 1.505 -0.350", "H -2.476 1.376 -0.382", "H -1.013 1.921 -0.008", "H -1.067 -4.299 0.585", "H -0.095 -3.913 -1.446", "H 0.066 3.680 0.546", "H 0.591 -0.001 1.773", "H 1.265 0.421 0.384", "H 0.906 2.652 -0.264", "H 2.527 1.221 -1.250", "H 1.102 -3.593 0.473", "H 3.135 1.708 0.090"], "saddle 3": ["O -0.043 -0.820 -0.603", "Al -0.866 0.288 0.729", "Cl -1.942 0.748 2.631", "Cl 1.163 0.319 1.722", "As -1.342 -3.103 1.814", "Cl -2.818 -0.279 -0.329", "O -0.691 1.975 -0.077", "O 1.615 2.634 -1.116", "O 2.157 -0.032 -1.712", "H -0.631 -1.087 -1.330", "H 0.856 -0.556 -1.004", "H -1.581 -3.962 0.577", "H -0.746 -4.258 2.613", "H 1.563 3.242 -1.872", "H -1.409 2.298 -0.648", "H 0.190 2.265 -0.485", "H 2.200 3.070 -0.474", "H 2.959 -0.342 -1.263", "H -2.747 -3.332 2.357", "H 2.113 0.934 -1.531"], "the products' complex": ["O 0.976 -1.194 0.688", "Al 1.789 -0.156 1.913", "Cl 0.548 -0.202 3.671", "Cl 1.979 1.849 1.148", "As -1.954 2.312 1.169", "Cl 3.727 -1.024 2.274", "O -0.797 -0.983 -2.644", "O 1.762 -1.535 -1.733", "O -1.473 -0.937 0.056", "H -0.038 -1.092 0.505", "H -1.427 2.697 2.544", "H -1.269 3.475 0.464", "H -3.270 3.058 1.347", "H 2.392 -0.867 -2.046", "H -1.218 -1.659 -3.199", "H -0.919 -0.150 -3.129", "H 1.391 -1.331 -0.239", "H 0.908 -1.322 -2.180", "H -1.738 -0.030 0.316", "H -1.367 -0.909 -0.924"], "saddle 4": ["O 1.602 -0.831 1.105", "Al -0.075 -1.184 0.272", "Cl -0.551 -3.034 1.357", "Cl 0.973 -1.712 -1.603", "As -1.108 0.539 1.980", "Cl 0.332 1.883 -0.799", "O -1.714 -1.031 -0.691", "O 3.134 0.845 -0.095", "O -1.710 0.587 -2.685", "H 1.626 -0.624 2.054", "H 2.279 -0.216 0.643", "H -0.185 1.545 2.610", "H -1.768 -0.010 3.221", "H 2.367 1.321 -0.502", "H -1.757 -0.444 -1.530", "H -2.540 -0.888 -0.199", "H 3.623 0.459 -0.839", "H -1.332 0.207 -3.494", "H -2.206 1.444 1.490", "H -0.990 1.143 -2.294"]}, "notes_on_the_results": {"doubts": ["For saddle 3: the surface is so flat that the vibrations don't confirm it as a saddle."]}, "run_times": ["search by a learned potential (OrbMol-v2) plus a model of solvation, 6 runs (11 to 20 atoms): 124 to 1,211 s each on 16 vCPUs (AMD EPYC, Intel Xeon).", "convergence of saddles, with the descents to their ends, by B3LYP-D4 in C-PCM water, in PySCF, 8 runs (20 atoms): 373 to 818 s each on 8 vCPUs (AMD EPYC, Intel Xeon).", "relaxation of the lowest candidates by B3LYP-D4 in C-PCM water, in PySCF, 4 runs (20 atoms): 373 to 478 s each on 8 vCPUs (AMD EPYC, Intel Xeon).", "vibrations by B3LYP-D4 in C-PCM water, in PySCF, 8 runs (20 atoms): 418 to 691 s each on 16 vCPUs (AMD EPYC, Intel Xeon).", "def2-TZVPD single points in PySCF, in four functionals in SMD water, and in ωB97M-V also in C-PCM and a vacuum, 15 runs (2 to 20 atoms): 9 to 675 s each on 4 vCPUs (AMD EPYC, Intel Xeon).", "search by a learned potential (OrbMol-v2) plus a model of solvation, 4 runs (2 to 9 atoms): 9 to 178 s each on 4 vCPUs (AMD EPYC).", "relaxation of the lowest candidates by B3LYP-D4 in C-PCM water, in PySCF, 5 runs (2 to 11 atoms): 16 to 324 s each on 4 vCPUs (AMD EPYC).", "vibrations by B3LYP-D4 in C-PCM water, in PySCF, 5 runs (2 to 11 atoms): 7 to 170 s each on 4 vCPUs (AMD EPYC)."]}